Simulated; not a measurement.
{"formula": "Rh3Te4", "space_group": "C2/m", "property": "Bader charges", "method": {"name": "r²SCAN, with Bader's analysis of the density", "program": "our DFT code", "known_error": "In our tests on over 100 crystals, our DFT code's and VASP's mean charges of an element differed by 0.01 e in the median, and by about 0.3 e at most, in perchlorates, where our DFT code's match a calculation with all the electrons."}, "notes": ["Sites are numbered by element in the order of the structure's list, and are given only where an element's atoms differ by 0.05 e or more.", "A Bader charge is not an oxidation state: in a salt it's usually smaller, and in an alloy it also counts how the atoms share the space.", "Our own script averages the atoms' charges, and gives any maximum of the density on a bond between two like atoms of a non-metal or metalloid to those atoms.", "Electrons between the atoms, as in an electride, count as an atom's unless the density has a maximum there.", "The values leave out spin–orbit coupling."], "values": {"mean_charges_e": {"Rh": -0.16, "Te": 0.12}, "charges_of_unlike_sites_e": {"Te1": 0.18, "Te2": 0.07}, "mean_basin_volumes_Å3": {"Rh": 17.5, "Te": 25.7}}, "structure": {"cell": {"a": 13.037, "b": 3.973, "c": 6.873, "beta": 119.12}, "sites": [["Rh", "2a", 0, 0, 0], ["Rh", "4i", 0.2648, 0, 0.2817], ["Te", "4i", 0.1217, 0, 0.4532], ["Te", "4i", 0.3661, 0, 0.0209]], "relaxed_in": "r²SCAN", "starting_structure": "a calculated one from the Materials Project"}, "ground_state": {"method": "r²SCAN", "program": "our DFT code", "energy_above_hull_meV_per_atom": 0, "magnetic_order": "none"}, "run_times": {"this_property": ["Our DFT code, r²SCAN single point with Bader charges (7 atoms, 560 k-points): 52 s on 4 vCPUs (AMD EPYC)."]}}